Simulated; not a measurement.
{"formula": "FeRh4Zn2Si", "space_group": "P4/mmm", "property": "magnetic moments under pressure", "method": {"name": "r²SCAN, from cells of slightly less and more volume with the shape and atoms relaxed, at 0 K", "program": "dft", "known_error": "In our tests of r²SCAN on three strongly magnetic metals, the net moment's fall with pressure was within 12% of the measured one in two of them, but three times too small in YFe₂, and in 29 crystals whose d ln m/d ln V was 1 or more, another meta-GGA found no magnetic order in half, and typically differed by a factor of two in the rest."}, "notes": ["The remaining notes are on the crystal's structure and ground state.", "r²SCAN puts the magnetic metals Cr, Fe and Co too low in energy beside many of their compounds, so one that has been made can seem unstable, most of all where that element is among its competing phases.", "r²SCAN can give a metal moments that are too large, or that the real one lacks, and can choose the wrong order."], "structure": {"cell": {"a": 4.179, "c": 5.96}, "sites": [["Fe", "1a", 0, 0, 0], ["Rh", "4i", 0, 0.5, 0.2592], ["Zn", "1b", 0, 0, 0.5], ["Zn", "1c", 0.5, 0.5, 0], ["Si", "1d", 0.5, 0.5, 0.5]], "relaxed_in": "r²SCAN", "starting_structure": "a calculated one from the Open Quantum Materials Database"}, "values": {"log_moment_slope_with_log_volume": 0.29, "hydrostatic_bulk_modulus_GPa": 221}, "ground_state": {"method": "r²SCAN", "program": "dft", "energy_above_hull_meV_per_atom": 2, "magnetic_order": "ferromagnetic"}, "notes_on_the_results": {"notes": ["With 2% less and more volume (steps of 0.02 in ln V), and the shape and atoms relaxed, in the same magnetic order, the pressure changes by +4.64 and −4.20 GPa, which is a bulk modulus of 221 GPa. Each 1% of volume changes a by 0.33% and c by 0.35%.", "The integral of the spin density's size, which is 0.65 μB per atom, changes by −0.58% when squeezed and by +0.57% when stretched, so d ln m/d ln V is 0.29. The net moment changes by −0.012 and +0.012 μB per formula unit."]}, "run_times": {"this_property": ["r²SCAN relaxation in a fixed cell, 5 runs (8 atoms, 864 k-points, spin-polarised): from 12 s (1 step) to 15 s (2 steps) on 16 vCPUs (AMD EPYC), summing to 64 s."]}}